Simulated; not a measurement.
{"series": "Mg on Sn's site in SnO2, at each charge, as a scatterer of heat", "what_changes": "the charge", "about": "These values are gathered from the members' own records, and the series may have further members that aren't given here. A pair of members is compared in the methods that have both. The methods disagree on it if two put it in opposite orders, each by more than any stated margin, and it's otherwise too close to tell if one is within that margin. Signs are counted likewise. A percentage is null where the mean size is within the margin. Agreement between methods doesn't show that they're right.", "quantities": [{"quantity": "the thermal resistivity that 1e20 defects per cm³ add at 300 K, in m K/kW", "methods_and_checks": ["Each value is from VASP's force constants in that method, our T-matrix for one defect, and phono3py's Boltzmann equation, with our own sum over the three lowest branches. HSE06 and PBEsol take part of their force constants from r²SCAN, so the three aren't independent. Scattering by free carriers is left out, and for dopants that give them the measured added resistivity is typically four times r²SCAN's. For other impurities r²SCAN's is typically off by a factor of 1.6, either way. Both missed our pass mark of 1.5. Defects nearly always lower the conductivity, so the tally of signs says little here."], "members": [{"member": "a charge of −1", "r²SCAN": 9.51, "HSE06": 9.06, "PBEsol": 11.0}, {"member": "a charge of −2", "r²SCAN": 5.41, "HSE06": 5.28, "PBEsol": 6.29}], "agreement": {"all methods": {"on_each_member's_sign": {"agree": 2, "disagree": 0}, "on_each_pair's_order": {"agree": 1, "disagree": 0}}, "HSE06 against r²SCAN": {"on_each_member's_sign": {"agree": 2, "disagree": 0}, "on_each_pair's_order": {"agree": 1, "disagree": 0}, "mean_difference": -0.29, "mean_absolute_difference_as_percent_of_the_mean_size": 3.9, "mean_absolute_difference_in_changes_between_members_as_percent_of_their_mean_size": 7.8}, "PBEsol against r²SCAN": {"on_each_member's_sign": {"agree": 2, "disagree": 0}, "on_each_pair's_order": {"agree": 1, "disagree": 0}, "mean_difference": 1.19, "mean_absolute_difference_as_percent_of_the_mean_size": 15.9, "mean_absolute_difference_in_changes_between_members_as_percent_of_their_mean_size": 14.9}}}, {"quantity": "the fall in the conductivity, as a mean over directions, at 300 K with 1e20 defects per cm³, in per cent", "methods_and_checks": ["Each value is from VASP's force constants in that method, our T-matrix for one defect, and phono3py's Boltzmann equation, with our own sum over the three lowest branches. HSE06 and PBEsol take part of their force constants from r²SCAN, so the three aren't independent. Scattering by free carriers is left out, and for dopants that give them the measured added resistivity is typically four times r²SCAN's. For other impurities r²SCAN's is typically off by a factor of 1.6, either way. Both missed our pass mark of 1.5. Defects nearly always lower the conductivity, so the tally of signs says little here."], "members": [{"member": "a charge of −1", "r²SCAN": 31.1, "HSE06": 30.3, "PBEsol": 29.8}, {"member": "a charge of −2", "r²SCAN": 20.4, "HSE06": 20.2, "PBEsol": 19.6}], "agreement": {"margin": 1.0, "all methods": {"on_each_member's_sign": {"agree": 2, "disagree": 0}, "on_each_pair's_order": {"agree": 1, "disagree": 0}}, "HSE06 against r²SCAN": {"on_each_member's_sign": {"agree": 2, "disagree": 0}, "on_each_pair's_order": {"agree": 1, "disagree": 0}, "mean_difference": -0.5, "mean_absolute_difference_as_percent_of_the_mean_size": 1.9, "mean_absolute_difference_in_changes_between_members_as_percent_of_their_mean_size": 5.6}, "PBEsol against r²SCAN": {"on_each_member's_sign": {"agree": 2, "disagree": 0}, "on_each_pair's_order": {"agree": 1, "disagree": 0}, "mean_difference": -1.05, "mean_absolute_difference_as_percent_of_the_mean_size": 4.1, "mean_absolute_difference_in_changes_between_members_as_percent_of_their_mean_size": 4.7}}}, {"quantity": "the guest's mean stiffness against being moved alone, as a change in per cent from that of the atom that it replaces", "methods_and_checks": ["Each value is from VASP's force constants in that method, our T-matrix for one defect, and phono3py's Boltzmann equation, with our own sum over the three lowest branches. HSE06 and PBEsol take part of their force constants from r²SCAN, so the three aren't independent. Scattering by free carriers is left out, and for dopants that give them the measured added resistivity is typically four times r²SCAN's. For other impurities r²SCAN's is typically off by a factor of 1.6, either way. Both missed our pass mark of 1.5."], "members": [{"member": "a charge of −1", "r²SCAN": -67.0, "HSE06": -60.0, "PBEsol": -64.0}, {"member": "a charge of −2", "r²SCAN": -62.0, "HSE06": -63.0, "PBEsol": -60.0}], "agreement": {"margin": 2.0, "all methods": {"on_each_member's_sign": {"agree": 2, "disagree": 0}, "on_each_pair's_order": {"agree": 0, "disagree": 1}}, "HSE06 against r²SCAN": {"on_each_member's_sign": {"agree": 2, "disagree": 0}, "on_each_pair's_order": {"agree": 0, "disagree": 1}, "mean_difference": 3.0, "mean_absolute_difference_as_percent_of_the_mean_size": 6.2, "mean_absolute_difference_in_changes_between_members_as_percent_of_their_mean_size": 160.0}, "PBEsol against r²SCAN": {"on_each_member's_sign": {"agree": 2, "disagree": 0}, "on_each_pair's_order": {"agree": 1, "disagree": 0}, "mean_difference": 2.5, "mean_absolute_difference_as_percent_of_the_mean_size": 3.9, "mean_absolute_difference_in_changes_between_members_as_percent_of_their_mean_size": 20.0}}}]}